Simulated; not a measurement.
{"formula": "RbMgSn", "space_group": "C2/m", "property": "effective masses", "method": {"name": "r²SCAN without spin–orbit coupling or phonons, as the bare bands' conductivity masses, averaged over each edge's carriers at 300 K", "program": "The DFT code and BoltzTraP2 26.3.1", "known_error": "In our tests against HSE06 with spin–orbit coupling, r²SCAN's mean masses were 8% off for the electrons of 12 semiconductors and 13% off for the holes of nine, which were mostly too light."}, "notes": ["A carrier's mass is the harmonic mean over directions.", "The distance to the next band is the least at one k-point, among the states within 0.1 eV of the edge.", "Spin–orbit coupling on its heavy atoms can change the masses markedly.", "Coordinates of k are in the reciprocal axes of the conventional cell."], "caution": "Some of these results are doubtful; see the notes after them.", "values": {"electron_mass_mₑ": 0.57, "electron_masses_by_direction_mₑ": {"at 24° from the normal to the bc plane": 0.32, "along b": 0.63, "at 13° from [10−1]": 1.8}, "electron_density_of_states_mass_mₑ": 1.2, "effective_density_of_conduction_states_at_300_K_per_cm3": 3.5e+19, "conduction_bottom_at": "zone-boundary point k = (0, 1, 0.5)", "distance_to_the_next_conduction_band_eV": 1.66, "hole_mass_mₑ": 0.6, "hole_masses_by_direction_mₑ": {"at 21° from a": 0.32, "at 14° from [101]": 0.72, "along b": 2.0}, "hole_density_of_states_mass_mₑ": 1.5, "effective_density_of_valence_states_at_300_K_per_cm3": 4.5e+19, "valence_top_at": "near k = (0.37, 0, 0.4)", "distance_to_the_next_valence_band_eV": 0.18}, "structure": {"cell": {"a": 6.656, "b": 7.933, "c": 8.217, "beta": 95.94}, "sites": [["Rb", "4i", 0.2378, 0, 0.3631], ["Mg", "4g", 0, 0.2008, 0], ["Sn", "4i", 0.3156, 0, 0.8485]], "relaxed_in": "r²SCAN", "starting_structure": "a calculated one from the Alexandria database"}, "ground_state": {"method": "r²SCAN", "program": "dft", "energy_above_hull_meV_per_atom": 29, "magnetic_order": "none"}, "notes_on_the_results": {"notes": ["HSE06 puts the conduction bottom near k = (0.23, 0, 0.27), so the electrons' masses may differ from these.", "The remaining notes are on the crystal's structure and ground state.", "In r²SCAN, a gap as narrow as this crystal's is often half the real one, or less."]}, "run_times": {"this_property": ["r²SCAN single point with band energies, 3 runs (6 atoms, 96 k-points): from 7 s (bands at 2 k-points) to 35 s (bands at 43 k-points) on 4 vCPUs (Intel Xeon), summing to 57 s.", "r²SCAN single point with band energies, 4 runs (6 atoms, 96 k-points): from 8 s (bands at 256 k-points) to 9 s (bands at 320 k-points) on 16 vCPUs (Intel Xeon), summing to 35 s.", "BoltzTraP2, band interpolation and Boltzmann transport (6 atoms, 3 bands, 627 irreducible k-points): 28 s on 4 vCPUs (AMD EPYC).", "Together these used 15 vCPU-minutes."]}}